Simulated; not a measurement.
{"reaction": "GaF3(OH2) → GaF3 + H2O", "what": "Loss of OH2 from aquatrifluorogallium as a neutral molecule, in the gas", "ligands": {"OH2": "aqua"}, "about": "Each species is calculated as one uncharged molecule in vacuum, in its lowest form found, whatever its form in a real solid, liquid or vapour. Molecules are chosen to fill series, and some have never been made.", "series": ["Loss of OH2 from MF3(OH2) as a neutral molecule, in the gas", "Loss of L from GaF3L as a neutral molecule, in the gas", "Loss of OH2 from Ga(OH2)Z3 as a neutral molecule, in the gas"], "method": {"program": "The DFT code, in Gaussian basis sets, with all electrons and scalar relativity (X2C).", "structures": "Shapes, conformers and spins were searched with the learned potential OrbMol-v2. The lowest few of each spin were then relaxed in PBE0-D3(BJ), which also gave the harmonic vibrations. That used x2c-TZVPPall on C and H, and the energies' basis on other atoms.", "energies": "Single points on those structures, each with a search for lower electronic states, in x2c-TZVPPall (quadruple zeta from K on) with added diffuse functions, and with no counterpoise correction. Open shells are unrestricted, and so is a singlet where that lowers it. Each species has the spin that is lowest in ωB97M-V, which is the main method. ωB97M(2) is a double hybrid.", "CCSD(T)": "On restricted Hartree–Fock orbitals, in x2c-TZVPPall, plus MP2's change on going to x2c-QZVPPall with added diffuse functions. Hf to Hg instead have cc-pwCVTZ-PP and cc-pwCVQZ-PP, with core potentials. The valence is correlated, with any shells just under it, and the rest is frozen. It isn't extrapolated to a complete basis.", "thermal_terms": "An ideal gas at 1 bar, of rigid rotors with PBE0-D3(BJ)'s unscaled harmonic vibrations. The entropy of modes under about 100 cm⁻¹ is damped by Grimme's formula. Only one conformer counts, so entropies and free energies of floppy molecules are rough. All the methods share these terms, and the spin–orbit shift.", "charges_and_bond_orders": "Intrinsic charges and spin populations come from the DFT code's own form of intrinsic atomic orbitals, and bond orders are Wiberg–Mayer indices in similar orbitals.", "spin_orbit_coupling": "Only degenerate radicals' first-order lowering is counted, from their PBE0 orbitals, or for a free atom from the DFT code's built-in PBE atom."}, "check_against_measurements": "On 25 measured binding enthalpies of neutral ligands (mostly CO on transition metals, and amines and ethers on group 13), ωB97M-V is off by a mean of 13 kJ/mol (12%), and misses the marks that were set beforehand. Its changes between like molecules are 52% off, and 23 of the 27 clear ones have the right sign. The other methods' mean errors are PBE0-D3(BJ) 14% (a miss), r²SCAN-D4 17% (a miss), ωB97M(2) 27% (a miss), CCSD(T) 9.9% on 18. CCSD(T)'s leaves out 2 cases with a free Cu atom or opposed spins, withheld by a rule made after this check showed that such values can be far off.", "check_of_the_search": "Of 139 random reactions that were searched again, with 2.5 times the effort and other random starts, 0 of 263 species and 2 of 32 saddles came out over 4 kJ/mol lower. The largest fall in a barrier was 41 kJ/mol (13%). The reaction enthalpies moved by a mean of 0.1 kJ/mol (0.04%). That leaves out 1 whose repeat hadn't ended.", "products_less_reactants": {"enthalpy_at_298_K_kJ_per_mol": {"ωB97M-V": 101.5, "PBE0-D3(BJ)": 99.0, "r²SCAN-D4": 105.9, "ωB97M(2)": 101.0, "CCSD(T)": 102.9}, "agreement": "The 5 values agree on its sign. They span 7 kJ/mol, or 7% of ωB97M-V's.", "its_parts_kJ_per_mol": {"ωB97M-V electronic energy": 108.9, "spin–orbit shift": 0.0, "PBE0-D3(BJ) zero-point energy": -10.3, "heating to 298 K": 2.9}, "PBE0-D3(BJ)_entropy_at_298_K_J_per_mol_K": 124, "ωB97M-V_Gibbs_energy_at_1_bar_kJ_per_mol": {"298 K": 65, "500 K": 39, "700 K": 15}, "D3(BJ)_dispersion's_part_of_PBE0's_value_kJ_per_mol": 3.9}, "the_broken_bond_in_PBE0-D3(BJ)": {"ligand": "OH2", "distances_Å": {"Ga–O": 2.042}, "bond_order": 0.34, "relaxed_force_constant_N_per_m": 104, "ligand's_intrinsic_charge_e": 0.21, "ligand's_Bader_charge_e": 0.1, "electronic_energy_to_part_the_unrelaxed_fragments_kJ_per_mol": 122, "their_relaxation_afterwards_kJ_per_mol": {"the rest": -15, "the ligand": -1}}, "ceilings_on_the_rate": {"method": "A rough ceiling, as no path was searched: the equilibrium constant, times the rate at which the two products would rejoin if every collision of hard spheres 5 Å across did so, and at most kT/h. A barrier to rejoining, a change of spin or the need to line up makes the real rate lower, perhaps by powers of ten. It's the forward rate alone, in the high-pressure limit, so a small molecule at a reactor's pressure can be far slower, and a surface far faster. The rates aren't checked against measurements, and an error of 10 kJ/mol changes one 8-fold at 300 °C. The methods share their entropies, whose error can be tenfold too, and isn't in the spread.", "200 °C": {"log10_of_the_rate_per_s": {"ωB97M-V": 5.3, "PBE0-D3(BJ)": 5.5, "r²SCAN-D4": 4.8, "ωB97M(2)": 5.3, "CCSD(T)": 5.1}, "spread_across_methods_in_powers_of_ten": 0.8, "in_ωB97M-V": {"set_by": "the products' parting", "ΔH_kJ_per_mol": 100, "log10_of_the_prefactor_of_exp(−ΔH/RT)_per_s": 16.3}}, "300 °C": {"log10_of_the_rate_per_s": {"ωB97M-V": 7.2, "PBE0-D3(BJ)": 7.4, "r²SCAN-D4": 6.8, "ωB97M(2)": 7.2, "CCSD(T)": 7.0}, "spread_across_methods_in_powers_of_ten": 0.6, "in_ωB97M-V": {"set_by": "the products' parting", "ΔH_kJ_per_mol": 98, "log10_of_the_prefactor_of_exp(−ΔH/RT)_per_s": 16.1}}, "400 °C": {"log10_of_the_rate_per_s": {"ωB97M-V": 8.5, "PBE0-D3(BJ)": 8.7, "r²SCAN-D4": 8.1, "ωB97M(2)": 8.5, "CCSD(T)": 8.4}, "spread_across_methods_in_powers_of_ten": 0.5, "in_ωB97M-V": {"set_by": "the products' parting", "ΔH_kJ_per_mol": 97, "log10_of_the_prefactor_of_exp(−ΔH/RT)_per_s": 16.0}}}, "species": [{"species": "GaF3(OH2)", "name": "aquatrifluorogallium", "formula": "H2F3GaO", "spin": "singlet", "starts_relaxed": {"by the learned potential": 40, "by DFT, until clearly higher": 3}, "in_PBE0-D3(BJ)": {"bonds_to_the_centre": [{"ligand": "F", "count": 1, "distances_Å": {"Ga–F": 1.729}, "bond_order": 0.69, "relaxed_force_constant_N_per_m": 440, "ligand's_intrinsic_charge_e": -0.56}, {"ligand": "F", "count": 2, "distances_Å": {"Ga–F": 1.744}, "bond_order": 0.66, "relaxed_force_constant_N_per_m": 393, "ligand's_intrinsic_charge_e": -0.58}, {"ligand": "OH2", "count": 1, "distances_Å": {"Ga–O": 2.042}, "bond_order": 0.34, "relaxed_force_constant_N_per_m": 104, "ligand's_intrinsic_charge_e": 0.21}], "angles_degrees": {"F–Ga–F": [118], "F–Ga–O": [94, 106]}, "centre's_charge_e": {"intrinsic": 1.52, "Bader": 2.1}, "dipole_moment_D": 4.87, "highest_filled_level_eV": -10.85, "orbital_gap_eV": 9.27, "zero_point_energy_kJ_per_mol": 83.5, "entropy_at_298_K_J_per_mol_K": 358, "strongest_harmonic_infrared_bands_[cm⁻¹,km/mol]": [[216, 170], [538, 253], [716, 134], [725, 128], [3887, 181]], "atoms_Å": "Ga 0.000 0.000 0.000; F -0.308 -1.045 -1.343; F 0.662 1.581 -0.323; F -0.961 -0.208 1.440; O 1.711 -0.695 0.871; H 2.374 0.005 0.871; H 1.529 -0.923 1.789"}}, {"species": "GaF3", "name": "gallium trifluoride", "formula": "F3Ga", "spin": "singlet", "starts_relaxed": {"by the learned potential": 16, "by DFT, until clearly higher": 3}, "in_PBE0-D3(BJ)": {"bonds_to_the_centre": [{"ligand": "F", "count": 3, "distances_Å": {"Ga–F": 1.715}, "bond_order": 0.74, "relaxed_force_constant_N_per_m": 473, "ligand's_intrinsic_charge_e": -0.54}], "angles_degrees": {"F–Ga–F": [120]}, "centre's_charge_e": {"intrinsic": 1.61, "Bader": 2.08}, "dipole_moment_D": 0.01, "highest_filled_level_eV": -11.87, "orbital_gap_eV": 9.35, "zero_point_energy_kJ_per_mol": 16.5, "entropy_at_298_K_J_per_mol_K": 292, "strongest_harmonic_infrared_bands_[cm⁻¹,km/mol]": [[185, 59], [200, 58], [757, 224]], "atoms_Å": "Ga 0.000 0.000 0.000; F 0.340 1.024 -1.333; F 1.216 -0.320 1.166; F -1.557 -0.701 0.165"}}, {"species": "H2O", "name": "water", "formula": "H2O", "smiles": "O", "spin": "singlet"}], "run_times": ["search over shapes, conformers and spins, with the learned potential OrbMol-v2, 3 runs (3 to 7 atoms): 13 to 43 s each on 4 vCPUs (AMD EPYC).", "PBE0-D3(BJ) relaxations and vibrations, in the DFT code, 3 runs (3 to 7 atoms): 7 to 242 s each on 4 vCPUs (AMD EPYC).", "single points in four functionals, with PBE0's charges and bond orders, in the DFT code, 3 runs (3 to 7 atoms): 13 to 44 s each on 4 vCPUs (AMD EPYC).", "CCSD(T) in a triple-zeta basis, and MP2 in a quadruple-zeta one, in the DFT code, 2 runs (4 to 7 atoms): 7 to 28 s each on 8 vCPUs (AMD EPYC).", "CCSD(T) in a triple-zeta basis, and MP2 in a quadruple-zeta one, in the DFT code (3 atoms): 3 s on 4 vCPUs (AMD EPYC).", "PBE0-D3(BJ) single points of the two unrelaxed fragments, in the DFT code (4 atoms): 6 s on 4 vCPUs (AMD EPYC)."]}